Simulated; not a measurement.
{"formula": "SrCa2Pt9", "space_group": "R-3m", "property": "optical response and colour of a metal", "method": {"name": "r²SCAN", "program": "dft", "known_error": "In our tests on 21 metals, its reflectance near 633 nm missed the measured one by 4 percentage points in the median, but by 19 to 28 in copper, TiN and AuAl₂, and in an earlier test by 38 in VN."}, "notes": ["The spectrum is that of independent particles, without local fields or spin–orbit coupling. The free electrons' damping isn't calculated, but taken as 0.1 eV. The transitions between bands are smeared by 0.1 eV, and their lifetimes, which would smooth peaks and dips, are left out.", "A reflectance is a flat surface's at normal incidence, and the colour is that of its mirror reflection in daylight. They and ε are means over polarisations. The film is free-standing and has that mean ε, and the sunlight is AM1.5G. The sphere is far smaller than the wavelength, and a value for a range is a mean over photon energy.", "The lowest plasmon is taken as the first energy at which ε₁ rises through zero with an ε₂ under 2, or under 5 if that zero is sharp."], "values": {"unscreened_plasma_energy_of_free_electrons_eV": 3.6, "least_unscreened_plasma_energy_over_polarisations_eV": 2.32, "polarisation_of_plasmon_and_onset": "across c", "lowest_plasmon_eV": null, "interband_onset_eV": null, "reflectance_percent": {"450 nm": 56, "550 nm": 64, "633 nm": 64, "650 nm": 64}, "permittivity_at_633_nm": {"ε1": -9.6, "ε2": 24}, "interband_ε2": {"0.5 eV": 65, "0.75 eV": 57, "1 eV": 53, "1.25 eV": 42, "1.5 eV": 34, "2 eV": 24, "3 eV": 10, "5 eV": 5.3}, "plasmonic_quality_−ε1/ε2_at_633_nm": 0.39, "colour_CIELAB": {"L*": 84, "a*": -2, "b*": 6, "C*": 6}, "sunlight_absorbed_by_an_opaque_piece_percent": 35, "daylight_through_a_10_nm_film_percent": 21, "width_of_hyperbolic_range_eV": 0.0, "absorption_of_a_small_sphere_in_water_um2_per_um3": {"400 to 700 nm": 17, "700 to 1350 nm": 4.0}, "mean_interband_ε2_from_800_to_2500_nm": 49}, "structure": {"cell": {"a": 5.416, "c": 26.389}, "sites": [["Sr", "3a", 0, 0, 0], ["Ca", "6c", 0, 0, 0.1415], ["Pt", "3b", 0, 0, 0.5], ["Pt", "6c", 0, 0, 0.3318], ["Pt", "18h", 0.1653, 0.8347, 0.2487]], "relaxed_in": "r²SCAN", "starting_structure": "a calculated one from the Open Quantum Materials Database"}, "ground_state": {"method": "r²SCAN", "program": "dft", "energy_above_hull_meV_per_atom": 0, "magnetic_order": "none"}, "notes_on_the_results": {"notes": ["The free electrons' plasma energy is 3.60 eV (4.1 across c and 2.3 along c). The plasmon is given for light polarised across c, where the crystal conducts best. That polarisation's ε₁ first rises through zero at 6.30 eV, but with an ε₂ of 3.7 that is too damped to count as a plasmon. With such a loss a zero counts only if its width is under a fifth of its energy, and this one's width is 3.24 eV. That polarisation has no plasmon up to 24 eV.", "For light polarised across c, the ε₂ of the transitions between bands is already over 1 at 0.3 eV, the lowest energy that is looked at, so no onset is given.", "At 633 nm, by axis, ε is −5.2 + 21i across c and −18 + 31i along c. Depending on the polarisation, it reflects 60% across c and 72% along c, a contrast of 13 points by the unrounded values.", "The absorption of a small sphere of it in water has no strong, clear peak between 0.5 and 5 eV, but rises to 91 μm² per μm³ by 5 eV. The sphere's plasmon needs ε₁ near −3.5 and a small ε₂.", "From 0.3 eV, the lowest energy that is looked at, to 1.25 eV, ε₁ is negative for one polarisation and positive for another, and that is the widest of several such stretches. But to count as hyperbolic it has to be larger in size than ε₂ in both, and no such range is 0.05 eV wide. Within that stretch it comes nearest at 0.48 eV, where ε is −53 + 80i across c and 43 + 73i along c."]}, "run_times": {"this_property": ["r²SCAN single point with independent-particle optics (12 atoms, 256 k-points, 224 bands, k·p interpolation between the k-points): 3.3 min on 4 vCPUs (AMD EPYC)."]}}